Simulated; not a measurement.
{"material": "amorphous C₅₁H₄₉ at 1.513 g/cm³", "nominal_atomic_percent": {"C": 51.0, "H": 49.0}, "how_its_cells_were_made": "Learned potentials (NEPs) cooled 6 melts of about 151 atoms (starting temperature 3700 to 4000 K) at 8.1 to 35 K/ps, at the stated density. Of several coolings of each, the amorphous one of lowest energy was annealed by the learned potential PET-MAD. The amorphous ones were 6 from NEP89. VASP, in r²SCAN+rVV10 without spin, then relaxed each glass's atoms at 0 K. Springs hindered gas molecules from forming while it was hot. The density is an input. So fast a quench leaves far more dangling bonds than a real film has, and the composition may really crystallise or unmix.", "remarks": ["Some of these results are doubtful; see the notes after them."], "cell": "Number 1 of 6. One cell's values scatter about the glass's.", "atoms_in_the_cell": {"C": 77, "H": 74}, "structure": {"method": "A learned potential's quench, last relaxed in r²SCAN+rVV10 by our DFT code.", "cubic_cell_side_angstrom": 10.313, "positions_angstrom": {"C": [[8.32, 0.61, 6.91], [7.46, 8.45, 1.25], [7.03, 0.97, 6.72], [4.96, 3.23, 0.45], [0.31, 9.74, 4.07], [1.41, 2.45, 1.17], [7.68, 7.69, 6.35], [7.03, 2.04, 4.5], [1.53, 10.1, 6.15], [10.13, 4.17, 7.83], [8.39, 10.19, 9.44], [0.25, 7.3, 7.09], [8.7, 4.5, 8.13], [3.36, 0.97, 1.14], [7.68, 2.69, 0.39], [2.36, 9.73, 8.42], [0.62, 1.31, 1.54], [1.21, 0.28, 8.96], [1.48, 9.73, 4.78], [1.63, 4.88, 1.02], [7.5, 3.93, 7.42], [9.39, 10.18, 4.65], [7.01, 7.54, 2.27], [4.41, 7.57, 8.18], [5.29, 5.58, 0.48], [6.38, 1.58, 5.59], [4.06, 1.43, 4.59], [3.6, 3.42, 0.72], [0.43, 9.34, 2.62], [9.95, 3.66, 5.39], [9.31, 4.92, 4.82], [2.6, 9.92, 6.96], [1.88, 3.94, 6.59], [6.81, 9.79, 1.09], [0.42, 3.87, 6.67], [9.36, 0.26, 5.96], [2.15, 8.16, 8.67], [8.54, 4.8, 0.91], [6.38, 7.82, 3.43], [1.24, 0.08, 1.93], [2.68, 3.84, 7.86], [1.0, 6.18, 1.42], [4.65, 0.75, 0.73], [6.44, 2.93, 3.47], [4.56, 5.54, 6.0], [8.87, 8.92, 9.62], [5.85, 7.25, 7.99], [0.27, 0.17, 6.72], [9.02, 2.53, 0.88], [3.7, 4.94, 5.16], [5.75, 6.33, 5.55], [7.28, 4.02, 0.53], [6.87, 1.64, 0.05], [7.39, 0.34, 10.31], [5.88, 4.3, 0.47], [6.2, 7.47, 6.5], [4.58, 0.1, 4.09], [0.78, 3.75, 1.05], [9.59, 1.36, 1.36], [9.66, 3.76, 0.97], [2.55, 10.23, 1.67], [3.57, 7.23, 0.28], [0.08, 0.4, 8.03], [5.53, 6.8, 4.1], [2.45, 4.25, 5.39], [1.72, 3.95, 4.11], [0.54, 3.04, 4.34], [3.01, 4.74, 0.79], [8.96, 0.72, 8.32], [5.38, 1.85, 0.05], [5.29, 9.73, 0.83], [3.48, 7.6, 9.14], [1.7, 7.29, 7.48], [8.44, 8.1, 0.37], [4.91, 1.89, 5.77], [3.94, 5.81, 0.56], [2.78, 2.29, 1.0]], "H": [[9.77, 9.17, 2.17], [1.4, 4.88, 3.63], [2.43, 3.5, 3.42], [3.54, 9.6, 6.54], [10.05, 5.63, 4.45], [8.62, 5.6, 8.17], [9.15, 2.96, 5.63], [4.79, 9.74, 4.92], [0.1, 6.59, 6.28], [4.42, 5.44, 7.07], [8.72, 5.6, 0.19], [0.46, 4.35, 8.69], [2.22, 3.12, 8.53], [2.99, 9.26, 1.83], [1.67, 6.69, 2.12], [4.06, 2.15, 3.78], [3.7, 3.5, 7.65], [6.32, 8.84, 3.78], [5.53, 5.91, 3.45], [4.79, 2.96, 5.93], [5.97, 2.36, 2.66], [4.37, 7.79, 0.75], [8.89, 1.77, 8.62], [5.52, 0.26, 3.56], [8.96, 7.17, 0.52], [6.13, 6.24, 8.31], [3.02, 1.35, 4.92], [1.59, 1.29, 9.17], [5.16, 9.19, 10.2], [6.94, 0.02, 2.03], [0.89, 10.2, 9.92], [8.08, 1.8, 4.37], [10.28, 2.88, 3.42], [2.37, 9.36, 4.31], [8.7, 5.44, 5.54], [2.66, 7.54, 0.76], [5.12, 1.8, 9.28], [8.66, 4.65, 3.98], [6.43, 1.0, 7.63], [7.22, 3.53, 3.0], [7.1, 6.49, 2.04], [0.9, 2.06, 4.68], [0.08, 6.0, 1.96], [5.68, 8.39, 6.2], [2.78, 4.77, 8.42], [1.42, 8.08, 9.47], [6.6, 5.64, 5.53], [5.94, 6.44, 0.32], [5.68, 3.59, 3.88], [10.2, 8.26, 6.76], [1.95, 6.27, 7.75], [6.48, 7.93, 8.59], [8.57, 4.2, 9.16], [3.25, 10.0, 8.99], [7.99, 7.83, 5.32], [8.98, 0.5, 1.57], [8.2, 6.82, 6.74], [3.9, 9.92, 3.41], [3.89, 5.05, 4.09], [4.83, 9.17, 1.63], [9.61, 8.54, 8.93], [6.59, 4.4, 7.81], [9.94, 6.97, 7.92], [4.51, 7.2, 4.05], [2.3, 7.51, 6.6], [0.79, 6.86, 0.6], [4.55, 1.39, 6.68], [8.45, 5.27, 1.89], [8.0, 8.56, 6.92], [0.97, 8.39, 2.57], [8.49, 10.15, 4.03], [7.41, 2.88, 7.64], [4.01, 7.89, 7.23], [7.48, 4.04, 6.34]]}}, "density": {"method": "It's an input.", "g_per_cm3": 1.51}, "pressure": {"method": "The static pressure at that density, in r²SCAN+rVV10 by our DFT code.", "known_error": "It was within 1.5 GPa of VASP's in 19 films. It depends on the quench, and isn't a prediction of a deposited film's stress.", "gpa": 4.0}, "thermal_conductivity": {"method": "Calculated by the harmonic theory of Allen and Feldman, in r²SCAN+rVV10 without spin, by our plane-wave PAW DFT code. That relaxed the cell's atoms again at its volume, to 0.003 eV/Å, and found its force constants by perturbation theory, at 500 eV and the k-point (¼, ¼, ¼). They were interpolated to 4×4×4 wavevectors. The long-ranged forces of the Born charges are left out in this cell, and the levels there are smeared by 0.05 eV. A mode's diffusivity sums its couplings to the others by the heat flux, and we gave that sum's delta function a Gaussian's standard deviation of 2.5 meV, which is four spacings of the lower half of the modes. The modes have Bose–Einstein statistics, and the structure is frozen at every temperature. Anharmonicity, the long free paths of sound waves, any electrons' heat and a film's interfaces are left out.", "known_error": "It failed its check, and can read far too low. For 17 films of silicon nitride, silicon and carbon at room temperature, it gave a median 0.7 of the measured value, and 0.4 to 1.0 for eight in ten. It told them apart no better than one constant does. Hydrogenated silicon came out at a third of the measured value, and a bulk diamond-like carbon at under a tenth. Three carbon films read 0.8 to 1.5 at room temperature, and 0.4 to 0.9 at 100 K.", "cautions": ["Some of these results are doubtful; see the notes after them."], "at_300_k_w_per_m_k": 0.791, "along_x_y_and_z_at_300_k_w_per_m_k": [1.2, 0.574, 0.603], "by_temperature_w_per_m_k": {"100 K": 0.354, "150 K": 0.504, "200 K": 0.621, "250 K": 0.715, "300 K": 0.791, "400 K": 0.904, "500 K": 0.981, "600 K": 1.03}, "notes_on_the_results": {"cautions": ["In this cell, some interpolated modes away from Γ are imaginary, and are left out.", "Its response to a field was very uneven, or off by over 10% by the program's estimate, so it was run again without the field."]}}, "notes_on_the_results": {"remarks": ["The cells together hold free molecules, which a real film might lose: 2 C2H6, 5 CH4."]}, "run_times": ["r²SCAN+rVV10 relaxation, perturbation theory with a field and Allen–Feldman sums in our DFT code (151 atoms): 531 s on 16 vCPUs (AMD EPYC).", "r²SCAN+rVV10 relaxation, perturbation theory and Allen–Feldman sums in our DFT code (151 atoms): 671 s on 16 vCPUs (AMD EPYC)."]}